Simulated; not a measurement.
{"formula": "CoNi3Si4", "space_group": "P2_1/m", "property": "surface energy and work function", "of": {"face": "(1 0 0)", "termination": "half a plane of Ni, with Si at 0.99 Å beneath it as cut"}, "method": {"name": "r²SCAN on a slab", "program": "dft", "known_error": "In our r²SCAN tests, work functions were 0.2 eV too low on average and up to 0.7 (37 faces of 16 crystals), and five elements' mean surface energies within 21% of measurement; compounds' are untested."}, "notes": ["The slab has no spin, so any moment that Co or Ni would take up at the face is left out.", "The surface stress is rough: in our test on one face of a metal, it went from 0.8 to 1.9 N/m with the mesh and the thickness.", "The cut leaves half of one plane on each side, and a face that ends in a whole plane can have very different values.", "The cut breaks 32.6 Ni–Si (2.35 to 2.41 Å), 16.3 Ni–Ni (2.65 to 2.72 Å), 10.9 Si–Si (2.66 Å) and 5.4 Co–Ni (2.64 Å) bonds per nm², for the two new faces together.", "The slab is bare and stoichiometric. A learned potential (PET-OMat) chose its cut and starting positions, from which r²SCAN relaxed it. A reconstruction may have been missed, and no other thickness was tried.", "The remaining notes are on the crystal's structure and ground state.", "r²SCAN puts the magnetic metals Cr, Fe and Co too low in energy beside many of their compounds, so one that has been made can seem unstable, most of all where that element is among its competing phases."], "values": {"surface_energy_J_per_m2": 2.74, "work_function_eV": 4.46, "tensile_surface_stress_averaged_over_directions_N_per_m": 2.0, "outer_atoms_move_out_from_slab_middle_A": {"Ni": -0.08}}, "structure": {"cell": {"a": 5.123, "b": 3.259, "c": 11.304, "beta": 90.16}, "sites": [["Co", "2e", 0.0051, 0.25, 0.1546], ["Ni", "2e", 0.0079, 0.25, 0.654], ["Ni", "2e", 0.506, 0.25, 0.0947], ["Ni", "2e", 0.507, 0.25, 0.5963], ["Si", "2e", 0.1712, 0.25, 0.9612], ["Si", "2e", 0.1805, 0.25, 0.4609], ["Si", "2e", 0.6812, 0.25, 0.2866], ["Si", "2e", 0.691, 0.25, 0.7926]], "relaxed_in": "r²SCAN", "starting_structure": "an ordered model of a disordered alloy, made by putting other elements into a structure from the Materials Project or the Crystallography Open Database and relaxing it with the learned potential PET-OMat", "slab": {"atoms": 32, "thickness_A": 10.2, "surface_cell": {"a": 3.26, "b": 11.3, "gamma": 90.0}}}, "ground_state": {"method": "r²SCAN", "program": "dft", "energy_above_hull_meV_per_atom": 9, "magnetic_order": "none"}, "notes_on_the_results": {"notes": ["Another cut of this face gives 2.63 J/m², as the mean of its two sides.", "Another cut of this face gives 2.49 J/m², as the mean of its two sides."]}, "run_times": {"this_property": ["The learned potential PET-OMat, first guess at the structure, which DFT may not use (16 atoms): 9 s on 4 vCPUs (Intel Xeon).", "The learned potential PET-OMat, screening and relaxations of candidate slabs, 3 runs (at most 112 atoms): from 51 s (1 face) to 4.9 min (15 faces) on 16 vCPUs (AMD EPYC), summing to 7.2 min.", "r²SCAN relaxation in a fixed cell, 5 runs (cell with vacuum): from 44 s (32 atoms, 48 k-points, 5 steps) to 2.6 min (64 atoms, 24 k-points, 6 steps) on 16 vCPUs, summing to 8.0 min.", "r²SCAN single point, 9 runs: from 30 s (16 atoms, 1,105 k-points) to 3.5 min (64 atoms, 55 k-points, cell with vacuum) on 16 vCPUs (AMD EPYC), summing to 11 min.", "Together these used 7.1 vCPU-hours.", "These runs were for 5 cuts of its faces together."]}}